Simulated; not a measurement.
{"formula": "NaLi2RhCl6", "space_group": "R3", "property": "refractive index and optical absorption", "method": {"name": "r²SCAN by independent particles, moved to HSE06's gap, without excitons, local fields, phonons or spin–orbit coupling", "program": "dft", "known_error": "In our tests on 54 crystals with direct gaps over 1.2 eV, it missed the refractive index measured below the gap by 3% on average, while Abbe numbers were about a quarter too high, and absorption near the edge was often only half the measured."}, "notes": ["If this gap lies between the filled and the empty d levels of Rh, excitations within that shell can absorb light far below it.", "The onsets share the error of HSE06's gap. In our tests on 13 compounds of Ru, Rh or Os without moments, to which it gave under 2.3 eV, HSE06's gap was always wider than the measured one, by 0.35 eV on average.", "Coordinates of k are in the reciprocal axes of the conventional cell.", "The remaining notes are on the crystal's structure and ground state.", "In our tests on compounds of Rh, Ir, Pd, Pt or Au with oxygen or a halogen, the gap in r²SCAN was typically 30 to 50% narrower than HSE06's, which may itself be too wide."], "structure": {"cell": {"a": 6.346, "c": 17.579}, "sites": [["Na", "3a", 0, 0, 0], ["Li", "3a", 0, 0, 0.1893], ["Li", "3a", 0, 0, 0.7047], ["Rh", "3a", 0, 0, 0.5127], ["Cl", "9b", 0.0249, 0.3509, 0.1046], ["Cl", "9b", 0.0511, 0.6893, 0.2599]], "relaxed_in": "r²SCAN", "starting_structure": "a calculated one from the Alexandria database"}, "values": {"refractive_index_at_long_wavelengths": 1.89, "electronic_permittivity": 3.56, "refractive_index_at_589_nm": 1.95, "refractive_index_at_589_nm_by_polarisation": {"across c": 1.94, "along c": 1.95}, "birefringence_at_long_wavelengths": 0.005, "birefringence_at_589_nm": 0.008, "abbe_number": 19, "onset_of_direct_absorption_at_1_per_μm_eV": 3.52, "onset_above_band_gap_eV": 0.05, "onset_of_direct_absorption_at_10_per_μm_eV": 3.69, "direct_absorption_at_589_nm_per_μm": 0, "efficiency_of_an_ideal_solar_cell_0.5_μm_thick_by_direct_absorption_percent": 1.2}, "ground_state": {"method": "r²SCAN", "program": "dft", "energy_above_hull_meV_per_atom": 34, "magnetic_order": "none"}, "notes_on_the_results": {"notes": ["Every transition is moved up by 1.34 eV, which makes the least direct gap 3.48 eV, as in HSE06. That is also its band gap, to within 0.02 eV.", "The transition across r²SCAN's least direct gap, at a point near k = (0.16, 0.29, 0.99), is forbidden or nearly so: its Kane energy 2|p|²/m is under 0.01 eV. The first transition at that point whose mean Kane energy is 1 eV or more lies 2.94 eV higher.", "The polarisations' onsets lie close together: their spread, from where one reaches 1 per μm to where all do, is 0.03 eV.", "Up to 10 eV, the mean ε₂, smoothed by 0.1 eV, has peaks of 1.6 at 3.8 eV, 4.4 at 5.3 eV and 5.6 at 6.6 eV."]}, "run_times": {"this_property": ["HSE06 single point with band energies (10 atoms, 4×4×4 k-mesh, bands at 3 k-points): 22 s on 16 vCPUs (Intel Xeon).", "r²SCAN single point with independent-particle optics (10 atoms, 98 k-points, 82 bands, k·p interpolation between the k-points): 48 s on 4 vCPUs (Intel Xeon).", "r²SCAN single point with independent-particle optics (10 atoms, 98 k-points, 1 k-point for the optics, 22 empty bands): 17 s on 4 vCPUs (Intel Xeon).", "Together these used 10 vCPU-minutes."]}}